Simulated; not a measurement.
{"formula": "MgTi5Pt6", "space_group": "Immm", "property": "Bader charges", "method": {"name": "r²SCAN, with Bader's analysis of the density", "program": "our DFT code", "known_error": "In our tests on over 100 crystals, our DFT code's and VASP's mean charges of an element differed by 0.01 e in the median, and by about 0.3 e at most, in perchlorates, where our DFT code's match a calculation with all the electrons."}, "notes": ["Sites are numbered by element in the order of the structure's list, and are given only where an element's atoms differ by 0.05 e or more.", "A Bader charge is not an oxidation state: in a salt it's usually smaller, and in an alloy it also counts how the atoms share the space.", "Our own script averages the atoms' charges, and gives any maximum of the density on a bond between two like atoms of a non-metal or metalloid to those atoms.", "Electrons between the atoms, as in an electride, count as an atom's unless the density has a maximum there.", "The values leave out spin–orbit coupling.", "The remaining notes are on the crystal's structure and ground state.", "r²SCAN can give a metal moments that are too large, or that the real one lacks, and can choose the wrong order."], "values": {"mean_charges_e": {"Mg": 1.61, "Ti": 1.42, "Pt": -1.45}, "charges_of_unlike_sites_e": {"Ti1": 1.42, "Ti2": 1.39, "Ti3": 1.45}, "mean_basin_volumes_Å3": {"Mg": 5.1, "Ti": 9.8, "Pt": 21.8}}, "structure": {"cell": {"a": 4.029, "b": 7.603, "c": 12.079}, "sites": [["Mg", "2a", 0, 0, 0], ["Ti", "2d", 0.5, 0, 0.5], ["Ti", "4i", 0, 0, 0.3364], ["Ti", "4j", 0.5, 0, 0.1739], ["Pt", "4h", 0, 0.2532, 0.5], ["Pt", "8l", 0, 0.2487, 0.1677]], "relaxed_in": "r²SCAN", "starting_structure": "a calculated one from the Alexandria database"}, "ground_state": {"method": "r²SCAN", "program": "our DFT code", "energy_above_hull_meV_per_atom": 42, "magnetic_order": "antiferromagnetic"}, "run_times": {"this_property": ["Our DFT code, r²SCAN single point with Bader charges (24 atoms, 270 k-points, spin-polarised): 97 s on 16 vCPUs (Intel Xeon)."]}}